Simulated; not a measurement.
{"guest": "Pd", "face": "Mo(100)", "about": "Pd in place of Mo, from the face inwards. That bears on whether it gathers at the face of a growing film of Mo, or is buried in it.", "method": "Plane-wave PAW DFT in VASP 6.6.1, with its usual datasets at 450 eV. rev-vdW-DF2 made the structures, from the proposals of the learned potential PET-MAD. RPBE, BEEF-vdW and r²SCAN+rVV10 are single points on those, with all lengths scaled to each one's own lattice. The face is an ideal one, in a small cell with no other defect, and energies are electronic unless they say otherwise. The slab is Mo56, 9.3 Å thick with its lowest 16 atoms held, in a cell of 0.79 nm² by 22.9 Å. Its k-mesh is 3×3 for structures and 4×4 shifted for energies, which are extrapolated from a Gaussian smearing of 0.2 eV, and have a dipole correction. The slab's runs have no spin, and each state was tested for a magnet from one start in rev-vdW-DF2. Against rev-vdW-DF2's, lengths are +0.9% in RPBE, +0.6% in BEEF-vdW, +0.0% in r²SCAN+rVV10. The guest is counted from solid Pd, and the atom that it replaces from solid Mo.", "search": "One Mo atom was replaced in each of 4 of its planes. At each site, PET-MAD relaxed 32 starts up to 1.5 Å off the site, and DFT the lowest one or two that stayed within 2.4 Å of it and left the other atoms on theirs. Any structure in which whole planes of the film had slid was set aside, even if lower, since these values are for the unfaulted film. The guest may be lower between the atoms, on top of the face, or where a neighbour has filled the site, none of which is sought here, and nor is any barrier.", "known_errors": ["Our check against measurements, mostly quoted ones, had only lone atoms in pure metals, with no halogen and only two on a lattice site. It added the interstitials' zero-point energies. For the deepest H's energy against the enthalpy of solution in the bulk, in 14 cases (H), rev-vdW-DF2 was off by a mean 0.11 eV (24% of their mean size), and by 21% in the changes between them, which met our mark. The first figure is 42% in RPBE, 52% in BEEF-vdW and 23% in r²SCAN+rVV10. For the face's state against the deepest, beside the enthalpy of segregation, in 15 cases (C, S, Si and H), rev-vdW-DF2 was off by a mean 0.29 eV (23% of their mean size), and by 56% in the changes between them, which missed our mark. The first figure is 25% in RPBE, 25% in BEEF-vdW and 30% in r²SCAN+rVV10. Those on a lattice site were off by 0.70 eV (50%) and 0.75 eV (79%), against measurements that we had marked beforehand as weak.", "In random samples, the differences between a case's states and tops moved by a mean 0.01 eV (1% of their mean size) and at most 0.10 eV, in 174 cases, with two more k-points each way in rev-vdW-DF2. Lone atoms' formation energies then moved by a mean 0.01 eV (1% of their mean size) and at most 0.14 eV, in 171 cases. The Bader charges' grid wasn't tested.", "Our DFT code, a second code with its own datasets, differed on the energies between states and tops by a mean 0.02 eV (1% of their mean size) and at most 0.14 eV, in 122 cases, and in r²SCAN+rVV10 by a mean 0.02 eV (1% of their mean size) and at most 0.15 eV, in 122 cases. It didn't repeat the formation energies.", "On lattice sites, a larger slab moved those differences in rev-vdW-DF2 by a mean 0.11 eV (13% of their mean size) and at most 0.53 eV, in 18 cases, and the formation energies by a mean 0.09 eV (5% of their mean size) and at most 0.59 eV, in 20 cases.", "Between the atoms, a larger slab moved those differences in rev-vdW-DF2 by a mean 0.08 eV (4% of their mean size) and at most 0.37 eV, in 9 cases, and the formation energies by a mean 0.05 eV (4% of their mean size) and at most 0.20 eV, in 9 cases.", "With three times the starts, on the same potential, 1 of 119 states and 1 of 15 tops were new or over 0.05 eV lower."], "sites": [{"site_under_the_outermost_atoms_Å": 0.0, "the_guest_lies": "in the site", "formation_energy_eV": {"rev-vdW-DF2": -1.28, "RPBE": -1.27, "BEEF-vdW": -1.26, "r²SCAN+rVV10": -1.16, "range": "0.12 eV, 10% of their mean size", "signs": "agree"}, "energy_over_that_at_4.6_Å_eV": {"rev-vdW-DF2": -2.06, "RPBE": -2.11, "BEEF-vdW": -2.15, "r²SCAN+rVV10": -2.06, "range": "0.09 eV, 4% of their mean size", "signs": "agree"}, "in_rev-vdW-DF2": {"move_off_the_site_Å": 0.22, "height_over_the_clean_face's_outermost_atoms_Å": 0.04, "nearest_neighbours_Å": {"Mo": [2.71, 2.71, 2.71, 2.71, 3.03, 3.11, 3.11, 3.11, 3.11]}, "bader_charge_e": -0.69, "largest_move_of_a_film_atom_Å": 0.25, "it_and_its_neighbours_Å": "Pd 0.00 0.00 0.04; Mo 0.00 2.27 -1.43; Mo -2.27 0.00 -1.43; Mo 2.27 0.00 -1.43; Mo 0.00 -2.27 -1.43; Mo 0.00 0.00 -2.99; Mo -2.20 2.20 -0.05; Mo 2.20 2.20 -0.05; Mo -2.20 -2.20 -0.05; Mo 2.20 -2.20 -0.05"}}, {"site_under_the_outermost_atoms_Å": 1.4, "the_guest_lies": "in the site", "formation_energy_eV": {"rev-vdW-DF2": 0.63, "RPBE": 0.65, "BEEF-vdW": 0.67, "r²SCAN+rVV10": 0.79, "range": "0.16 eV, 23% of their mean size", "signs": "agree"}, "energy_over_that_at_4.6_Å_eV": {"rev-vdW-DF2": -0.14, "RPBE": -0.19, "BEEF-vdW": -0.22, "r²SCAN+rVV10": -0.11, "range": "0.11 eV, 67% of their mean size", "signs": "agree"}, "in_rev-vdW-DF2": {"move_off_the_site_Å": 0.35, "height_over_the_clean_face's_outermost_atoms_Å": -1.09, "nearest_neighbours_Å": {"Mo": [2.83, 2.83, 2.83, 2.83, 2.94, 2.94, 2.94, 2.94, 3.1, 3.1, 3.1, 3.1]}, "bader_charge_e": -0.77, "largest_move_of_a_film_atom_Å": 0.58, "it_and_its_neighbours_Å": "Pd 0.00 0.00 -1.09; Mo 0.01 2.58 0.06; Mo 0.00 -2.58 0.06; Mo -2.58 -0.01 0.06; Mo 2.59 0.00 0.06; Mo 0.00 2.20 -3.04; Mo -2.20 0.00 -3.04; Mo 2.20 0.00 -3.04; Mo 0.00 -2.20 -3.04; Mo -2.18 2.18 -1.42; Mo 2.18 2.18 -1.42; Mo 2.18 -2.18 -1.42; Mo -2.18 -2.18 -1.42"}}, {"site_under_the_outermost_atoms_Å": 3.0, "the_guest_lies": "in the site", "formation_energy_eV": {"rev-vdW-DF2": 0.92, "RPBE": 0.95, "BEEF-vdW": 1.0, "r²SCAN+rVV10": 1.07, "range": "0.15 eV, 15% of their mean size", "signs": "agree"}, "energy_over_that_at_4.6_Å_eV": {"rev-vdW-DF2": 0.14, "RPBE": 0.11, "BEEF-vdW": 0.11, "r²SCAN+rVV10": 0.18, "range": "0.07 eV, 52% of their mean size", "signs": "agree"}, "in_rev-vdW-DF2": {"move_off_the_site_Å": 0.03, "height_over_the_clean_face's_outermost_atoms_Å": -3.05, "nearest_neighbours_Å": {"Mo": [2.74, 2.76, 2.76, 2.78, 2.78, 2.8, 2.82, 2.82, 2.96, 3.09, 3.09, 3.09, 3.14, 3.14]}, "bader_charge_e": -0.77, "largest_move_of_a_film_atom_Å": 0.21, "it_and_its_neighbours_Å": "Pd 0.00 0.00 -3.05; Mo 2.25 0.00 -4.61; Mo -0.03 -2.27 -4.61; Mo -0.03 2.27 -4.61; Mo -2.29 0.00 -4.62; Mo -2.25 0.00 -1.42; Mo 2.23 0.00 -1.36; Mo -0.02 -2.27 -1.37; Mo -0.02 2.27 -1.37; Mo 0.01 0.00 -0.09; Mo 2.17 -2.20 -3.05; Mo 2.17 2.20 -3.05; Mo -0.02 0.00 -6.14; Mo -2.23 -2.21 -3.04; Mo -2.23 2.21 -3.04"}}, {"site_under_the_outermost_atoms_Å": 4.6, "the_guest_lies": "in the site", "formation_energy_eV": {"rev-vdW-DF2": 0.78, "RPBE": 0.84, "BEEF-vdW": 0.89, "r²SCAN+rVV10": 0.9, "range": "0.12 eV, 14% of their mean size", "signs": "agree"}, "in_rev-vdW-DF2": {"move_off_the_site_Å": 0.02, "height_over_the_clean_face's_outermost_atoms_Å": -4.62, "nearest_neighbours_Å": {"Mo": [2.77, 2.77, 2.77, 2.77, 2.78, 2.79, 2.79, 2.79, 3.1, 3.1, 3.1, 3.11, 3.11, 3.11]}, "bader_charge_e": -0.82, "largest_move_of_a_film_atom_Å": 0.08, "it_and_its_neighbours_Å": "Pd 0.00 0.00 -4.62; Mo 2.26 0.00 -6.22; Mo -0.01 2.26 -6.21; Mo -0.01 -2.26 -6.21; Mo -2.27 0.00 -6.21; Mo 2.27 0.00 -3.01; Mo -2.26 0.00 -2.99; Mo -0.01 -2.27 -3.00; Mo -0.01 2.27 -3.00; Mo 2.19 2.20 -4.60; Mo 2.19 -2.20 -4.60; Mo 0.02 0.00 -1.52; Mo -2.20 -2.20 -4.60; Mo -2.20 2.20 -4.60; Mo -0.01 0.00 -7.73"}}], "run_times": ["rev-vdW-DF2 single points on a crystal at several volumes in VASP, 2 runs (1 atoms): 353 to 374 s each on 16 vCPUs (AMD EPYC).", "RPBE single points on a crystal at several volumes in VASP, 2 runs (1 atoms): 25 s each on 16 vCPUs (AMD EPYC).", "BEEF-vdW single points on a crystal at several volumes in VASP, 2 runs (1 atoms): 225 to 420 s each on 16 vCPUs (AMD EPYC, Intel Xeon).", "r²SCAN+rVV10 single points on a crystal at several volumes in VASP, 2 runs (1 atoms): 84 to 94 s each on 16 vCPUs (AMD EPYC).", "a search with the learned potential PET-MAD, 5 runs (56 atoms): 51 to 64 s each on 16 vCPUs (AMD EPYC, Intel Xeon).", "rev-vdW-DF2 relaxation of a slab in VASP, with the learned potential PET-MAD choosing the steps, 8 runs (56 atoms): 1,385 to 3,651 s each on 16 vCPUs (AMD EPYC, Intel Xeon).", "rev-vdW-DF2 single point on a slab in VASP, with Bader's charges by critic2, 6 runs (56 atoms): 805 to 1,481 s each on 16 vCPUs (AMD EPYC, Intel Xeon).", "RPBE, BEEF-vdW and r²SCAN+rVV10 single points on a slab in VASP, 5 runs (56 atoms): 2,598 to 3,835 s each on 16 vCPUs (AMD EPYC, Intel Xeon).", "rev-vdW-DF2 test for spin in VASP, 5 runs (56 atoms): 2,690 to 12,632 s each on 16 vCPUs (AMD EPYC, Intel Xeon)."]}